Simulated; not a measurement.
{"material": "amorphous Al₄₀Mg₃₁Si₂₉ oxide", "family": "silicate glasses and oxynitrides", "design": {"base": "Si", "second": "Mg", "second_percent": 31, "third": "Al", "third_percent": 40, "fourth": null, "fourth_percent": 0, "nitrogen": 0}, "nominal_atomic_percent": {"Al": 16.06, "Mg": 12.45, "O": 59.84, "Si": 11.65}, "method": "The learned potential PET-MAD-S 1.6 cooled 6 melts of about 100 atoms (starting temperature 3600 to 4200 K) at 80 to 91 K/ps, with its pressure corrected to DFT's, to 45% of their starting temperature, and then to 300 K in a few ps. r²SCAN+rVV10 then relaxed each glass's atoms and volume at 0 K. Springs kept the hot anions from pairing. So fast a quench leaves more disorder than a real glass has, and the composition may really crystallise or unmix. VASP then calculated the cells in r²SCAN+rVV10 at one k-point, without spin. A cell counts as relaxed if no force is over 0.15 eV/Å. A learned potential proposes how the ions follow a strain or a field, and directions in which it slides are pinned. That can leave one cell's modulus a fifth too high. The moduli are Voigt's averages, an upper bound. Neighbours are counted within 1.32 times the cation's usual distance to its three nearest anions, and their means are over the cations. The mean bond length averages each kind of bond's median. The formation energy is from the elements' crystals and molecules, whose runs had their own cutoff and k-meshes, with no correction. The electrons' responses are plain r²SCAN's. The spectrum is of independent electrons on a finer mesh, with the empty bands raised by HSE06's shift. Tauc's line is fitted where α is 30,000 to 200,000 per cm, and no gap is given where it ends well below the cells' lowest transitions. The index is at 633 nm, from ε∞ in a finite field, with that spectrum's dispersion.", "check_against_measurements": {"summary": "Against measurements on dense films and bulk glasses of oxides and oxynitrides, this method's mean error, and its root-mean-square error in a change, were: density 1% low and 5% (45 cases); Young's modulus 18% low and 21% (29 cases); index 1% high and 3% (34 cases); dielectric constant κ 3% low and 37% (76 cases); Tauc gap 13% low and 23% (31 cases, and 1 with no value). Over amorphous materials of all sorts, they were 1% high and 2% for 50 bond lengths, and 1% high and 13% for 53 coordination numbers. No formation energy or thermal conductivity was compared.", "properties": {"density": {"bar": "met", "least_change_taken_as_resolved": "12%"}, "Young's modulus": {"bar": "missed, with an error in a change of 21% (23% among films), against a bar of 11% and 64% for predicting no change", "least_change_taken_as_resolved": "26%"}, "refractive index": {"bar": "missed, with an error in a change of 4.1% among films, against a bar of 3.5% and 19% for predicting no change", "least_change_taken_as_resolved": "7%"}, "dielectric constant κ": {"bar": "missed, with an error in a change of 37% (45% among films), against a bar of 15% and 90% for predicting no change", "least_change_taken_as_resolved": "57%"}, "Tauc gap": {"bar": "missed, with an error in a change of 23%, against a bar of 9% and 39% for predicting no change", "least_change_taken_as_resolved": "26%"}, "mean bond length": {"bar": "missed, with an error in a change of 2.7% among films, against a bar of 2% and 22% for predicting no change", "least_change_taken_as_resolved": "4%"}, "mean coordination number": {"bar": "missed, with an error in a change of 13% (15% among films), against a bar of 10% and 69% for predicting no change", "least_change_taken_as_resolved": "17%"}}}, "density_g_per_cm3": {"mean": 2.898, "standard_error": 0.039, "cells": 6}, "youngs_modulus_gpa": {"mean": 110.276, "standard_error": 5.689, "cells": 6}, "refractive_index": {"mean": 1.62, "standard_error": 0.007, "cells": 4}, "static_dielectric_constant": {"mean": 7.93, "standard_error": 0.285, "cells": 4}, "tauc_gap_ev": {"mean": 5.668, "standard_error": 0.059, "cells": 4}, "mean_coordination": {"mean": 4.483, "standard_error": 0.036, "cells": 6}, "mean_bond_length_angstrom": {"mean": 1.84, "standard_error": 0.003, "cells": 6}, "formation_energy_ev_per_atom": {"mean": -3.077, "standard_error": 0.006, "cells": 6}, "reuss_lower_bound_on_youngs_modulus_gpa": 98.715, "neighbours": {"Al": {"O": {"number": 4.427, "median_distance_angstrom": 1.794}}, "Mg": {"O": {"number": 4.973, "median_distance_angstrom": 2.053}}, "O": {"Al": {"number": 1.187, "median_distance_angstrom": 1.794}, "Mg": {"number": 1.028, "median_distance_angstrom": 2.053}, "Si": {"number": 0.791, "median_distance_angstrom": 1.632}}, "Si": {"O": {"number": 4.043, "median_distance_angstrom": 1.632}}}, "spectrum": {"note": "Near and below the gap it includes the defect states that so fast a quench leaves.", "photon_energy_ev": [4.7, 5.2, 5.7, 6.2, 6.7, 7.2, 7.7, 8.2, 8.7], "epsilon_2": [0.0, 0.001, 0.015, 0.066, 0.162, 0.32, 0.52, 0.704, 0.889]}, "notes_on_the_results": {"remarks": ["HSE06's highest filled and lowest empty levels at Γ, which may be a defect's, lie 5.61, 5.37, 5.32, 4.94 eV apart in the cells. It puts the six levels on each side of the gap 1.12 eV further apart, on average, than r²SCAN does.", "Tauc's line is fitted to the cells' mean r²SCAN spectrum of independent electrons, raised by that much, where α is 30,000 to 200,000 cm⁻¹. α first reaches 10,000 cm⁻¹ at 6.15 eV and 100,000 cm⁻¹ at 7.55 eV.", "The cells' own indices are 1.639, 1.619, 1.608, 1.615, and those cells' mean density is 2.901 g/cm³."]}, "run_times": ["melt and quench on the learned potential PET-MAD-S 1.6 (with VASP's single points, to correct its pressure), 6 runs (97 to 102 atoms): 5,913 to 6,543 s each on 4 vCPUs (AMD EPYC).", "r²SCAN+rVV10 relaxation in VASP, 6 runs (97 to 102 atoms): 182 to 314 s each on 16 vCPUs (AMD EPYC, Intel Xeon).", "r²SCAN response to a field in VASP, 4 runs (99 to 102 atoms): 559 to 872 s each on 16 vCPUs (AMD EPYC, Intel Xeon).", "r²SCAN+rVV10 force constants in VASP, 4 runs (99 to 102 atoms): 455 to 655 s each on 16 vCPUs (AMD EPYC).", "r²SCAN+rVV10 elastic constants in VASP, 6 runs (97 to 102 atoms): 615 to 1,594 s each on 16 vCPUs (AMD EPYC, Intel Xeon).", "HSE06 levels in VASP, 4 runs (99 to 102 atoms): 90 to 162 s each on 16 vCPUs (AMD EPYC, Intel Xeon).", "r²SCAN optical spectrum in VASP, 4 runs (99 to 102 atoms): 296 to 565 s each on 16 vCPUs (AMD EPYC, Intel Xeon)."]}